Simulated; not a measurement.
{"property": "formation energy and charge levels of a defect in a 2D semiconductor or insulator", "host": "monolayer h-BN (honeycomb)", "formula": "BN", "defect": "As on a site of N", "symbol": "As_N", "series": ["Atoms on a site of N, in monolayer h-BN, with what is put in changing", "Monolayers with As on the site of an anion, with the host changing"], "method": "Plane-wave PAW DFT in our DFT code, on a free-standing monolayer that repeats only in its plane, with no symmetry and no vibrations. r²SCAN+rVV10 made 65 rough relaxations in a cell of 50 sites at one k-point, from different sites, remade bonds, random moves and net spins, and from the lowest neutral shapes among 120 relaxations in the learned potential PET-MAD and in another. r²SCAN+rVV10 relaxed the lowest few at each charge in the main cell of 162 sites at Γ, and HSE06, which has no dispersion here, relaxed the lowest few of those, and each charge's shape at the next. r²SCAN+rVV10 also tried HSE06's lowest. rev-vdW-DF2 relaxed only r²SCAN+rVV10's lowest, or failing that HSE06's. Each of these three functionals has its own lattice, which is held. Forces were brought under 0.025 eV/Å. The charges from −2 to +2 were tried. The screened hybrid is a single point on HSE06's structure. It is r²SCAN with a share of exact exchange that follows the sheet's calculated screening, from 18% at short range to 100% at long range. Spin–orbit coupling is only in the values that name it, which are single points with any moment along the normal. Each listed charge's lowest state in the main cell was tested by our DFT code's search for lower electronic states. A charged cell is corrected to a lone defect by our own form of the dielectric-slab correction (after Komsa and others, Phys. Rev. X 4, 031044), with r²SCAN+rVV10's static polarisabilities and the far atoms' potentials.", "lab_check_and_known_error": "This kind missed its lab check for levels, sites and ionisation energies, and passed it for the type of doping. The levels were measured by tunnelling in Mo and W dichalcogenides on substrates, while these sheets are free, and are themselves uncertain by 0.1 to 0.35 eV. With spin–orbit shifts added, HSE06's one-electron levels missed 21 measured depths by 0.30 eV on average (14% of the gap, against a mark of 10%), mostly by being shallower, and ordered 87% of clearly different pairs rightly. Its charge transition levels missed 12 by 0.29 eV (15%), the screened hybrid's by 0.27 (14%), and both ordered only 55% rightly. HSE06 had the measured type of doping in 24 of 26 cases, and the site, shape or spin in 10 of 14, some of them measured on thicker crystals, and two hosts' ionisation energies missed by 3% on average. Before doubtful measurements were set aside those were 25 of 29, 10 of 15 and, for three hosts, 6%. No formation energy was checked against a measurement. In r²SCAN+rVV10, and mostly in Mo and W dichalcogenides, a cell about twice as large moved formation energies and levels by 0.02 eV on average (under 1% of the mean energy or gap), though a shallow carrier's can move by 0.2. In that functional VASP repeated 49 formation energies to 0.02 eV on average (0.7% of their mean size), and 99 levels to under 0.01 eV (0.3% of the gap). In 59 cases from across this kind, a search with three times the starts found an HSE06 state that was over 0.1 eV lower (4% of a typical gap) at 10 of 195 charges, by up to 0.85 eV, though at none in a Mo or W dichalcogenide.", "definitions": "A defect counts as named while its guests stay near their sites and no other atom leaves its own by most of a bond. Other defects of the same atoms, such as swaps, weren't searched in full. Charge transition levels are thermodynamic, between the lowest shapes and spins found at each charge, and include the weakly screened energy of charging a sheet in vacuum. Of the band gaps, only the screened hybrid's and G₀W₀'s have that energy too, so a level just beyond another method's edge (a negative depth) can be inside a free sheet's gap. The screened hybrid's depths can be a few tenths of an eV too large, as its gap is mostly wider than G₀W₀'s and lacks spin–orbit coupling. A substrate or a dielectric would narrow the gap, and make donors and acceptors shallower. A carrier spreads over the cell if its mean weight on the outer half of the atoms is over 60% of that on all. A charge that is only such a carrier isn't counted, and a method that doesn't hold a charge has no value for its levels. A defect that is positive at mid-gap acts as a donor, and one that is negative as an acceptor, while a neutral one may still be a deep trap. There two charges are given where a level lies within 0.1 eV, and a neutral defect's spread carrier counts as given up. The screening length is 2π times the in-plane polarisability. One-electron levels are Kohn–Sham eigenvalues above that method's valence band, aligned by the far atoms with no charge correction. They're among the ten bands on either side of the last filled one, less those that spread over the cell. Without spin or spin–orbit coupling each holds two electrons. HSE06's solid reservoirs have r²SCAN+rVV10's cells, which are scaled to its own minimum unless they hold layers, chains or molecules. In a limit that is rich in one of the host's elements, the monolayer sets the other's, and no further compound is considered. A method in which the monolayer is unstable against its elements has no such limits. Heights count from the bent sheet, and nearest atoms are in Å from the defect's middle, with z along the normal. Moments are Hirshfeld's. A small v is a vacancy.", "notes": ["The bottom of this sheet's conduction band is a weakly bound state near the vacuum level, so depths from it are less sure.", "As_N(+1) bends or strains the whole cell, so its energy depends on the cell's size.", "As_N(-1) bends or strains the whole cell, so its energy depends on the cell's size.", "At the charge +2, r²SCAN+rVV10 didn't hold a further hole at the defect.", "At the charge -2, HSE06 didn't hold a further electron at the defect."], "host_values": {"lattice_constants_Å": {"HSE06": [2.495], "r²SCAN+rVV10": [2.499], "rev-vdW-DF2": [2.509]}, "bonds_in_HSE06_Å": {"B–N": [1.44]}, "band_gap_eV": {"HSE06": 5.67, "screened hybrid": 7.72, "r²SCAN+rVV10": 5.21, "rev-vdW-DF2": 4.36, "r²SCAN+rVV10 with spin–orbit coupling": 5.21, "G₀W₀ from r²SCAN, on HSE06's structure": 7.34}, "valence_band_from_the_vacuum_eV": {"HSE06": -6.57, "screened hybrid": -7.85, "r²SCAN+rVV10": -6.04, "rev-vdW-DF2": -5.97, "r²SCAN+rVV10 with spin–orbit coupling": -6.04}, "static_screening_length_in_r²SCAN+rVV10_Å": 8.6, "formation_energy_eV_per_formula_unit": {"HSE06": -2.67, "r²SCAN+rVV10": -2.69, "rev-vdW-DF2": -2.55}}, "formation_energy_when_neutral_eV": {"caution": "Some of these results are doubtful; see the notes after them.", "from solid As (R-3m) and N₂ gas": {"HSE06": 4.81, "r²SCAN+rVV10": 4.95, "rev-vdW-DF2": 4.86}, "on the two limits": "They are lower bounds, since a guest's own compounds with the host's elements may form first, which can raise them by several eV.", "B-rich, with As from solid As (R-3m)": {"HSE06": 2.14, "r²SCAN+rVV10": 2.26, "rev-vdW-DF2": 2.31}, "N-rich, with As from solid As (R-3m)": {"HSE06": 4.81, "r²SCAN+rVV10": 4.95, "rev-vdW-DF2": 4.86}, "notes_on_the_results": {"caution": ["The defect bends or strains the whole cell, so its energies depend on the cell's size, and a substrate would change them."]}}, "charge_with_the_Fermi_level_at_mid_gap": {"HSE06": "0", "screened hybrid": "0", "r²SCAN+rVV10": "0", "rev-vdW-DF2": "0"}, "charges_stable_within_the_gap": {"HSE06": [0], "screened hybrid": [1, 0, -1]}, "charge_transition_levels": [{"transition": "(+1/0)", "from_the_vacuum_eV": {"HSE06": -7.18, "screened hybrid": -7.3}, "above_the_valence_band_eV": {"HSE06": -0.61, "screened hybrid": 0.54}, "below_the_conduction_band_eV": {"HSE06": 6.28, "screened hybrid": 7.18}}, {"transition": "(0/-1)", "caution": "Some of these results are doubtful; see the notes after them.", "from_the_vacuum_eV": {"HSE06": -0.74, "screened hybrid": -0.71, "r²SCAN+rVV10": -0.83, "rev-vdW-DF2": -1.2, "r²SCAN+rVV10 with spin–orbit coupling": -0.83}, "above_the_valence_band_eV": {"HSE06": 5.83, "screened hybrid": 7.13, "r²SCAN+rVV10": 5.21, "rev-vdW-DF2": 4.77, "r²SCAN+rVV10 with spin–orbit coupling": 5.21}, "below_the_conduction_band_eV": {"HSE06": -0.16, "screened hybrid": 0.59, "r²SCAN+rVV10": -0.01, "rev-vdW-DF2": -0.41, "r²SCAN+rVV10 with spin–orbit coupling": -0.01}, "notes_on_the_results": {"caution": ["In rev-vdW-DF2 electrons reach far into the cell's vacuum, so that state may not be bound."]}}], "agreement_of_the_methods": "HSE06, r²SCAN+rVV10 and rev-vdW-DF2 agree on the sign of the formation energy from the elements, and span 0.14 eV, or 3% of the largest. HSE06, screened hybrid, r²SCAN+rVV10 and rev-vdW-DF2 agree on its charge at mid-gap. From the vacuum, the 2 functionals' (+1/0) levels span 0.12 eV, or 2% of HSE06's gap. From the vacuum, the 4 functionals' (0/-1) levels span 0.49 eV, or 9% of HSE06's gap.", "states": [{"charge": 1, "method": "HSE06", "net_spin_μB": 1, "structure": "One As lies 1.49 Å along the normal from a site of N, with 3 B at 2.02 and 2.10 (×2) Å. The sheet bends by 0.7 Å across the cell.", "largest_moments_μB": ["As 0.40", "N 0.10", "N 0.10", "B 0.09", "B 0.09"], "Bader_charges_e": ["As -0.16"], "one_electron_levels_in_the_gap_eV": {"HSE06": ["3.98: up, empty, 69% on B, 17% on N, 14% on As", "5.30: up, empty, 70% on B, 21% on N, 9% on As", "5.34: up, empty, 67% on B, 17% on N, 16% on As", "5.59: up, empty, 68% on B, 23% on N, 9% on As", "5.65: up, empty, 55% on B, 41% on N", "0.32: down, empty, 35% on As, 33% on B, 32% on N", "4.05: down, empty, 69% on B, 17% on N, 14% on As", "5.33: down, empty, 70% on B, 22% on N, 8% on As", "5.55: down, empty, 76% on B, 21% on N", "5.66: down, empty, 56% on B, 40% on N"]}, "charge_correction_eV": 0.88, "nearest_atoms": ["As 0.00 0.00 2.13", "B -1.41 0.76 0.78", "B -0.05 -1.61 0.79", "B 1.43 0.82 0.97", "N -1.24 2.15 0.58", "N 1.25 -2.16 0.60", "N -2.54 -0.02 0.46", "N -1.28 -2.19 0.47", "N 1.29 2.19 0.61", "N 2.55 0.02 0.62", "B 0.03 2.89 0.54", "B 2.52 -1.43 0.55", "B -2.54 -1.47 0.40"]}, {"charge": 0, "method": "HSE06", "net_spin_μB": 0, "structure": "One As lies 1.42 Å along the normal from a site of N, with 3 B at 1.99 Å. The sheet bends by 0.8 Å across the cell.", "Bader_charges_e": ["As -0.27"], "one_electron_levels_in_the_gap_eV": {"HSE06": ["5.25: empty, 72% on B, 16% on N, 13% on As"], "r²SCAN+rVV10 with spin–orbit coupling": ["4.50 (×2): empty"]}, "nearest_atoms": ["As 0.00 0.00 2.21", "B 1.40 0.81 1.05", "B 0.00 -1.62 1.05", "B -1.40 0.81 1.05", "N 1.28 2.19 0.67", "N -1.28 2.19 0.67", "N 1.26 -2.20 0.67", "N 2.54 0.01 0.67", "N -2.54 0.01 0.68", "N -1.26 -2.20 0.67", "B 2.50 -1.45 0.60", "B 0.00 2.89 0.61", "B -2.50 -1.45 0.61"]}, {"charge": -1, "method": "HSE06", "net_spin_μB": 1, "structure": "One As lies 1.59 Å along the normal from a site of N, with 3 B at 2.03 Å. The sheet bends by 0.7 Å across the cell.", "largest_moments_μB": ["As 0.20", "B 0.15", "B 0.15", "B 0.14"], "Bader_charges_e": ["As -0.38"], "one_electron_levels_in_the_gap_eV": {"HSE06": ["0.02: up, filled, 50% on N, 25% on As, 25% on B", "0.18: up, filled, 52% on N, 28% on As, 20% on B", "0.39: up, filled, 86% on N, 14% on B", "1.21 (×2): up, filled, 36% on B, 32% on As, 32% on N", "4.94: up, filled, 65% on B, 20% on As, 15% on N", "0.38: down, filled, 86% on N, 14% on B", "0.45: down, filled, 54% on As, 32% on B, 14% on N", "1.27 (×2): down, filled, 36% on B, 34% on As, 30% on N"], "r²SCAN+rVV10 with spin–orbit coupling": ["0.15: filled", "0.28: filled", "0.39 (×2): filled", "1.10: filled", "1.15: filled", "1.18: filled", "1.23: filled", "4.49: filled"]}, "charge_correction_eV": 0.97, "nearest_atoms": ["As 0.00 0.00 2.25", "B -1.31 0.76 0.89", "B 1.31 0.76 0.89", "B 0.00 -1.51 0.89", "N -1.25 2.18 0.54", "N 1.26 -2.17 0.54", "N 2.51 0.00 0.54", "N 1.25 2.18 0.54", "N -2.51 0.00 0.54", "N -1.26 -2.17 0.54", "B 2.50 -1.44 0.48", "B 0.00 2.88 0.48", "B -2.50 -1.44 0.47"]}], "run_times": ["r²SCAN+rVV10 single point in our DFT code (50 atoms): 9 s on 4 vCPUs (AMD EPYC).", "r²SCAN+rVV10 rough relaxations of the search, up to eight in turn, in our DFT code, 15 runs (50 atoms): 54 to 4,599 s each on 4 vCPUs (AMD EPYC, Intel Xeon).", "relaxations with a learned potential, and not DFT (50 atoms): 9 s on one shared H100.", "relaxations with the learned potential PET-MAD, and not DFT (50 atoms): 108 s on 16 vCPUs (AMD EPYC).", "r²SCAN+rVV10 single point in our DFT code, 4 runs (162 atoms): 28 to 144 s each on 16 vCPUs (AMD EPYC).", "r²SCAN+rVV10 relaxation in our DFT code, 6 runs (162 atoms): 74 to 484 s each on 16 vCPUs (AMD EPYC).", "HSE06 single point in our DFT code (162 atoms): 16 s on one H200.", "HSE06 relaxation in our DFT code (162 atoms): 255 s on 16 vCPUs (AMD EPYC).", "HSE06 relaxation in our DFT code, 4 runs (162 atoms): 13 to 141 s each on one H200.", "HSE06 relaxation in our DFT code (162 atoms): 39 s on one H100.", "HSE06 search for a lower electronic state in our DFT code (162 atoms): 32 s on one H100.", "screened hybrid single point in our DFT code (162 atoms): 33 s on one H200.", "screened hybrid single point with a search for a lower electronic state in our DFT code (162 atoms): 91 s on one H100.", "rev-vdW-DF2 single point in our DFT code (162 atoms): 27 s on 16 vCPUs (AMD EPYC).", "rev-vdW-DF2 relaxation with a search for a lower electronic state in our DFT code, 3 runs (162 atoms): 163 to 640 s each on 16 vCPUs (AMD EPYC, Intel Xeon).", "HSE06 search for a lower electronic state in our DFT code, 2 runs (162 atoms): 31 s each on one H200.", "r²SCAN+rVV10 search for a lower electronic state in our DFT code, 2 runs (162 atoms): 137 to 250 s each on 16 vCPUs (AMD EPYC, Intel Xeon).", "screened hybrid single point with a search for a lower electronic state in our DFT code, 2 runs (162 atoms): 40 to 90 s each on one H200.", "r²SCAN+rVV10 spin–orbit single point in our DFT code (162 atoms): 14 s on one H200.", "r²SCAN+rVV10 spin–orbit single point with a search for a lower electronic state in our DFT code, 2 runs (162 atoms): 11 to 26 s each on one H200."]}